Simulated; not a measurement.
{"formula": "MnSc2TiO6", "space_group": "P2_1/c", "property": "altermagnetism and spin splitting", "method": {"name": "r²SCAN+U (U = 1.7 eV on Mn and 1.4 eV on Ti)", "program": "dft", "known_error": "Its classing of a given order agreed with a second analysis for all 137 antiferromagnets in our tests, so it is as sure as the calculated order and structure."}, "notes": ["These values belong to the calculated collinear order, which may well not be the real one, and another order would have others.", "In the calculated order, spins are opposed in all of the Mn–Mn pairs at 5.13 Å and in none at 5.35 Å. The real crystal's pattern can be another.", "The remaining notes are on the crystal's structure and ground state.", "In our tests on oxides of divalent Mn or Ni, the gap in r²SCAN with a U was mostly too narrow, by up to 1.8 eV.", "r²SCAN+U can choose the wrong magnetic order, or give one to a crystal that really has none."], "structure": {"cell": {"a": 5.129, "b": 5.426, "c": 9.223, "beta": 122.31}, "sites": [["Mn", "2a", 0, 0, 0], ["Sc", "4e", 0.2103, 0.0557, 0.7287], ["Ti", "2d", 0.5, 0, 0.5], ["O", "4e", 0.1364, 0.1745, 0.4507], ["O", "4e", 0.2236, 0.7068, 0.3977], ["O", "4e", 0.4213, 0.0921, 0.2724]], "relaxed_in": "r²SCAN+U (U = 1.7 eV on Mn and 1.4 eV on Ti)", "starting_structure": "a calculated one from the Open Quantum Materials Database"}, "values": {"is_altermagnet": false, "largest_spin_moment_within_a_sphere_μB": 4.06, "best_other_order_less_best_altermagnet_meV_per_magnetic_atom": -1.5}, "ground_state": {"method": "r²SCAN+U", "program": "dft", "energy_above_hull_meV_per_atom": 74, "magnetic_order": "antiferromagnetic"}, "notes_on_the_results": {"notes": ["It isn't an altermagnet, since a translation takes one spin's atoms to the other's, which makes the two spins' bands the same at every k-point. Of the orders that were searched, the best altermagnet lies 1.5 meV per Mn higher. That compares the best order of each sort on the structure and k-points of the search's rougher runs, and so leaves out what each gains by relaxing."]}}